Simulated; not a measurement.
{"material": "amorphous Cu₃₄Zr₂₃P₂₂Fe₂₁", "nominal_atomic_percent": {"Cu": 34.0, "Fe": 21.0, "P": 22.0, "Zr": 23.0}, "how_its_cells_were_made": "The learned potential PET-OMat-S 1.0 cooled 6 melts of about 100 atoms (starting temperature 1900 to 2100 K) at 20 to 23 K/ps, with its pressure corrected to DFT's, to 45% of their starting temperature, and then to 300 K in a few ps. VASP, in r²SCAN at one k-point, with collinear spin from a ferromagnetic start, then relaxed each glass's atoms and volume at 0 K. So fast a quench leaves more disorder than a real glass has, and the composition may really crystallise or unmix.", "cell": "Number 5 of 6. One cell's values scatter about the glass's.", "atoms_in_the_cell": {"Cu": 34, "Fe": 21, "P": 22, "Zr": 23}, "structure": {"method": "A learned potential's quench, relaxed in r²SCAN by VASP.", "cubic_cell_side_angstrom": 11.323, "positions_angstrom": {"Cu": [[1.88, 0.56, 6.08], [11.12, 6.09, 4.34], [7.82, 6.97, 8.87], [9.84, 9.43, 0.62], [7.49, 8.89, 4.2], [3.64, 0.21, 2.27], [5.75, 10.39, 0.46], [9.28, 2.44, 0.6], [5.82, 8.04, 2.63], [7.3, 6.35, 3.48], [5.67, 10.51, 3.08], [6.77, 1.86, 6.35], [4.92, 3.75, 5.73], [7.72, 8.85, 7.28], [9.07, 1.35, 5.6], [0.15, 2.57, 1.63], [2.57, 3.55, 2.52], [2.71, 4.62, 8.7], [9.78, 2.21, 3.42], [7.67, 4.43, 7.0], [1.63, 1.27, 3.55], [8.02, 0.09, 3.86], [8.91, 9.65, 9.27], [8.23, 11.15, 11.2], [9.64, 0.38, 1.88], [4.64, 2.8, 3.4], [4.24, 8.92, 4.31], [3.91, 0.45, 4.68], [8.09, 11.27, 7.47], [7.64, 9.67, 1.82], [2.78, 2.74, 5.09], [9.53, 7.37, 2.99], [8.64, 2.39, 7.81], [9.61, 9.74, 3.18]], "Fe": [[6.04, 7.73, 5.88], [2.08, 7.8, 5.21], [4.93, 3.89, 9.91], [3.7, 9.16, 1.61], [10.19, 8.31, 7.59], [11.17, 8.64, 4.63], [0.44, 3.7, 3.92], [9.37, 9.89, 5.76], [2.05, 7.33, 0.29], [1.19, 9.37, 10.88], [9.56, 4.75, 2.85], [1.95, 10.88, 8.41], [0.74, 9.59, 6.62], [5.33, 7.82, 0.19], [1.12, 2.93, 7.2], [3.74, 6.1, 10.52], [2.09, 10.04, 4.39], [2.08, 7.72, 2.81], [3.28, 9.83, 6.54], [11.07, 11.11, 4.67], [0.28, 5.55, 8.1]], "P": [[1.48, 1.74, 9.17], [0.26, 7.03, 6.39], [7.48, 8.88, 10.86], [3.85, 6.76, 1.61], [1.37, 5.59, 10.2], [6.05, 1.25, 4.28], [6.03, 6.08, 10.21], [0.0, 9.65, 9.02], [9.68, 4.99, 0.28], [4.94, 2.19, 11.32], [6.53, 5.56, 5.49], [7.73, 3.85, 1.55], [9.34, 5.39, 8.27], [3.9, 7.56, 6.53], [4.35, 11.03, 8.2], [1.89, 5.48, 3.67], [8.97, 1.49, 9.81], [0.22, 1.93, 5.32], [0.07, 7.93, 1.4], [1.88, 1.22, 1.26], [6.08, 3.18, 8.06], [3.43, 8.74, 10.5]], "Zr": [[3.68, 2.18, 7.71], [7.37, 3.58, 4.08], [2.05, 7.7, 8.46], [10.88, 3.56, 9.67], [5.43, 8.71, 8.87], [10.54, 7.19, 10.23], [2.18, 5.15, 6.2], [8.85, 6.89, 5.74], [4.4, 6.02, 4.09], [10.79, 0.63, 7.66], [2.51, 3.22, 11.1], [5.11, 5.64, 7.76], [6.76, 1.41, 1.63], [5.95, 10.5, 6.05], [11.24, 0.46, 10.81], [7.74, 4.1, 10.03], [5.27, 4.64, 1.21], [3.32, 0.07, 10.71], [0.9, 10.3, 2.06], [10.25, 3.98, 6.1], [6.34, 0.96, 9.36], [7.82, 6.63, 0.89], [0.57, 5.37, 1.46]]}}, "density": {"method": "The volume that VASP's r²SCAN gave after the learned potential's quench.", "known_error": "Against 31 measured amorphous metals it was 3% high on average, and its root-mean-square error in a change was 9%.", "g_per_cm3": 6.99}}